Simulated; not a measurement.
{"formula": "K2CuCl2F2", "space_group": "Cmce", "property": "magnetic ground state among collinear orders", "method": {"name": "r²SCAN", "program": "dft", "known_error": "On insulators without a U in our tests, it told rightly whether a magnet has a net moment or is an antiferromagnet in 124 of 135, missed measured ordered moments by 0.4 μB on average, and gave an order to 9 of 22 that really have none. Its competing phases and elements may have used any of our builds. Put on one zero, their energies agreed within 0.13 meV per atom in nine of ten, but about one magnetic run in fifty ended in another state."}, "notes": ["The moments are spins alone, and a site's is that within a sphere whose radius is about 0.4 of its atom's shortest bond."], "caution": "Some of these results are doubtful; see the notes after them.", "values": {"magnetic_order": "ferromagnetic", "kind_of_order_is_decided_in_this_method": false, "net_moment_μB_per_formula_unit": 1.0, "magnetisation_T": 0.083, "site_moments_μB": {"Cu": 0.68, "Cl": 0.07, "F": 0.07}, "list_of_orders": [{"order": "spins opposed in none of the Cu–Cu pairs at 4.38 Å and all at 7.97 Å", "energy_meV_per_magnetic_atom": -0.2}, {"order": "parallel spins", "energy_meV_per_magnetic_atom": 0}, {"order": "spins opposed in 1/4 of the Cu–Cu pairs at 4.38 Å and 1/4 at 7.97 Å", "energy_meV_per_magnetic_atom": 3.0}, {"order": "spins opposed in half of the Cu–Cu pairs at 4.38 Å and all at 7.97 Å", "energy_meV_per_magnetic_atom": 5.9}, {"order": "spins opposed in all of the Cu–Cu pairs at 4.38 Å and none at 7.97 Å", "energy_meV_per_magnetic_atom": 13.1}]}, "structure": {"cell": {"a": 14.682, "b": 6.188, "c": 6.188}, "sites": [["K", "8d", 0.3782, 0, 0], ["Cu", "4a", 0, 0, 0], ["Cl", "8d", 0.1578, 0, 0], ["F", "8f", 0, 0.2169, 0.2169]], "relaxed_in": "r²SCAN", "starting_structure": "a calculated one from the Materials Project"}, "ground_state": {"method": "r²SCAN", "program": "dft", "energy_above_hull_meV_per_atom": 0}, "notes_on_the_results": {"notes": ["By their coarse meshes of k-points, the list's energies can be several meV off.", "The magnetic order is undecided, since the lowest states are too close to rank with confidence. One of them has opposed spins and no net moment, and the values are for another.", "No state is clearly lower than this one, of those found from ten collinear starts. The list's distances and energies, per Cu, are from rougher runs with fewer k-points, on the structure relaxed from parallel spins. With the full k-points, and relaxed only where that promised a gain, the best other state lies 0.2 meV per Cu lower. That is so slight that parallel spins are shown by convention. The list leaves out further states, from +5.9 up.", "Without a U, the gap in r²SCAN of a compound with moments on an open d shell can be several times too narrow."]}}